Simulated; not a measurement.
{"series": "SiH3Cl* → SiH2Cl* + H* on NiSi₂(111)", "what_changes": "the layer that covers the face", "about": "These values are gathered from the members' own records, and the series may have further members that aren't given here. A pair of members is compared in the methods that have both. The methods disagree on it if two put it in opposite orders, each by more than any stated margin, and it's otherwise too close to tell if one is within that margin. Signs are counted likewise. A percentage is null where the mean size is within the margin. Agreement between methods doesn't show that they're right.", "quantities": [{"quantity": "the top above the free molecule, in eV", "methods_and_checks": ["Plane-wave PAW DFT. rev-vdW-DF2 made the structures and vibrations, from starts that learned potentials proposed, and r²SCAN+rVV10, optB88-vdW and RPBE are single points on those structures. optB88-vdW is close kin to rev-vdW-DF2, so their agreement shows little. RPBE has no dispersion, so it binds large fragments too weakly, to the slab and to each other. A star marks what is adsorbed. Energies are electronic, with no zero-point energy unless they say so. PET-MAD ran with D3 dispersion. A covered cell keeps its whole layer, and no barrier to getting through that is counted. Against 15 barriers of small molecules on Ru, Rh, Ir and NiAl, derived from measurements (three are those of functionals that match molecular beams, one of them RPBE), the mean absolute error was 0.41 eV (46% of the mean size) in rev-vdW-DF2, 0.50 (55%) in r²SCAN+rVV10, 0.35 (39%) in optB88-vdW and 0.16 (18%) in RPBE. On average rev-vdW-DF2 put the 7 from the gas 0.56 eV (77%) too low, the 5 splittings on the surface 0.29 eV (31%) too low and the 3 recombinations 0.28 eV (22%) too high. In rev-vdW-DF2, 29 differences between them of over 0.2 eV (0.87 on average) were 58% off, and 86% had the right sign. So rev-vdW-DF2 missed our pass mark (0.2 eV and 25%, with differences under 50% off and 85% right in sign). RPBE met it. Trends between faces are barely tested. No measured case had a halogen, a precursor or a large ligand, or was on Mo or a silicide. That check is of clean faces. Among spectators only two values were checked, water's binding among O on Ru and CO's barrier to burning among O on Rh (with 0.44 of a layer, against the measured 0.5), and the mean absolute error was 0.18 eV (20% of the mean size) in rev-vdW-DF2, 0.33 (37%) in r²SCAN+rVV10, 0.18 (21%) in optB88-vdW and 0.27 (30%) in RPBE. These are too few for a pass."], "members": [{"member": "none", "rev-vdW-DF2": 0.23, "r²SCAN+rVV10": 0.26, "optB88-vdW": 0.21, "RPBE": 0.77}, {"member": "PF3*, 2 in the cell, or 1.7 a nm²", "note": "Its own record lists doubts.", "rev-vdW-DF2": 0.33, "r²SCAN+rVV10": 0.29, "optB88-vdW": 0.33, "RPBE": 0.92}, {"member": "CH2CHCH2*, 6 in the cell, or 5.2 a nm²", "note": "Its own record lists doubts. ", "rev-vdW-DF2": 1.09, "r²SCAN+rVV10": 0.94, "optB88-vdW": 1.18, "RPBE": 2.41}, {"member": "CO*, 9 in the cell, or 7.8 a nm²", "note": "Its own record lists doubts. ", "r²SCAN+rVV10": 0.6, "optB88-vdW": 0.61, "RPBE": 1.6}, {"member": "Cl*, 11 in the cell, or 9.5 a nm²", "note": "Its own record lists doubts. ", "rev-vdW-DF2": 1.57, "r²SCAN+rVV10": 1.67, "optB88-vdW": 1.56, "RPBE": 2.87}, {"member": "Ni*, 18 in the cell, or 15.6 a nm²", "rev-vdW-DF2": -1.66, "r²SCAN+rVV10": -2.04, "optB88-vdW": -1.44, "RPBE": -0.75}, {"member": "Si*, 18 in the cell, or 15.6 a nm²", "note": "Its own record lists doubts.", "rev-vdW-DF2": 0.5, "r²SCAN+rVV10": 0.55, "optB88-vdW": 0.48, "RPBE": 1.06}]}]}